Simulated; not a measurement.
{"formula": "Cd3ZnO4", "space_group": "Pmn2_1", "property": "point defect", "of": {"defect": "Li on Cd's site", "site": ["Cd", "4b", 0.2477, 0.3307, 0.498]}, "method": {"name": "HSE06 supercell at one k-point, with the atoms held where r²SCAN left them after a search in PBEsol, and corrected for its size", "program": "VASP 6.6.1, with our DFT code for the band gap and the permittivities, and pydefect 0.10.1 for the correction", "known_error": "Only two deep acceptors' levels were checked, which were 0.06 and 0.13 eV deeper than measured; it binds localised holes less deeply than our study in r²SCAN, by up to 2 eV in the widest gaps."}, "notes": ["This Li has no valence electron left to give once the defect's charge is −1, so at +1 the further holes are on the host's atoms. Only the nearest neighbours are listed, so longer bonds may be left out.", "The remaining notes are on the crystal's structure and ground state.", "The gap of an oxide of Zn, Cd, In or tetravalent Sn in r²SCAN is often half the real one."], "caution": "Some of these results are doubtful; see the notes after them.", "values": {"host_band_gap_eV": 1.3, "stable_charges": [1, -1], "further_charges_may_be_stable": true, "transition_levels": [{"charges": "+1/-1", "above_valence_band_eV": 0.24, "below_conduction_band_eV": 1.06}]}, "structure": {"cell": {"a": 7.052, "b": 6.117, "c": 5.57}, "sites": [["Cd", "2a", 0, 0.1581, 0], ["Cd", "4b", 0.2477, 0.3307, 0.498], ["Zn", "2a", 0, 0.8292, 0.4963], ["O", "2a", 0, 0.1361, 0.6028], ["O", "2a", 0, 0.8259, 0.1433], ["O", "4b", 0.233, 0.6771, 0.6003]], "relaxed_in": "r²SCAN", "starting_structure": "a calculated one from the Alexandria database"}, "ground_state": {"method": "r²SCAN", "program": "our DFT code", "energy_above_hull_meV_per_atom": 62, "magnetic_order": "none"}, "notes_on_the_results": {"notes": ["Charges from +1 to −1 were calculated, in a supercell of 64 atoms whose images lie 10.9 Å apart. There, at one mean-value k-point, away from Γ, VASP relaxed eleven defect structures with PBEsol, and then, with r²SCAN, the best at each charge that the defect held. A relaxation stops, often at its first step in the second functional, once it is predicted to gain under 4 meV more in the first or 8 meV in the second, and that gain is counted. One that runs out of steps may have up to 50 meV left. The size correction (after Kumagai and Oba) uses a static permittivity of 10.8 to 11.8 by axis, from our DFT code's perturbation theory with r²SCAN. That functional gives this crystal a direct gap of only 0.27 eV, so the permittivity is a rough one, from a coarse k-mesh that avoids the points of high symmetry. Of two sites it is on the one that is lowest at a charge of −1, by 0.02 eV in PBEsol. Its other charges were started only there, and on another site its levels may differ.", "VASP then ran HSE06 on three of the defect's structures and on the perfect cell, with the atoms held. Those are the states that were stable in r²SCAN or might become so, and the hybrid hasn't tested any other charge. The valence-band top is the perfect cell's highest level, moved by r²SCAN's step from its k-point to the true top, and the gap of 1.3 eV is HSE06's by our DFT code.", "As the Fermi level rises through the gap, the defect's charge goes from +1 to −1. (+1/−1) lies 0.24 eV above the valence-band top and 1.06 eV below the conduction-band bottom. It takes more than one electron at once, but there the charge 0 lies 0.05 eV higher, so near that a negative U isn't shown.", "Counting from the valence-band top, the study from r²SCAN's energies, in the same gap, has (+1/0) at 0.07 eV; (0/−1) at 0.18 eV. That study's energy at a charge of 0 isn't plain r²SCAN's, whose self-interaction tends to spread a carrier. The trapped hole's energy is taken from its orbital, as calculated in the same structure without that carrier.", "At a charge of −1, it has 4 O at 1.99 to 2.08 Å, where Cd had 4 O at 2.18 to 2.22 Å. At a charge of +1, it has 4 O at 1.93 to 1.98 Å, where Cd had 4 O at 2.18 to 2.22 Å, and lies 0.3 Å off the site, and 2 O atoms have moved 1.0 to 1.1 Å off their sites, and two O have formed a bond of 1.54 Å.", "At a charge of +1, HSE06 leaves a force of 0.9 eV/Å, net of any in the perfect cell, on an atom, so that state might gain up to some tenths of an eV by relaxing."]}, "run_times": {"this_property": ["Our DFT code, r²SCAN single point (16 atoms, 48 k-points): 9 s on 4 vCPUs (AMD EPYC 9R45).", "Our DFT code, HSE06 single point (16 atoms, 64 k-points): 3.6 min on 16 vCPUs (AMD EPYC 7R43).", "Our DFT code, r²SCAN single point with band energies (16 atoms, 72 k-points, bands at 4 k-points): 23 s on 4 vCPUs (Intel Xeon 6975P-C).", "Our DFT code, r²SCAN DFPT permittivity and Born charges with their ground state (16 atoms, 36 k-points): 8.4 min on 4 vCPUs (AMD EPYC 9R45).", "Our DFT code, r²SCAN DFPT Γ-point phonons with their ground state (16 atoms, 36 k-points): 23 min on 16 vCPUs (AMD EPYC).", "pydefect, finite-size charge corrections, 16 runs: 1 to 3 s each on 4 vCPUs (AMD EPYC), summing to 32 s.", "Its runs, timed or not, include those on the perfect crystal, and the semilocal search for the defect's structures."]}}